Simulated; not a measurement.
{"series": "Oxygen vacancies in amorphous In–Zn oxide (In:Zn = 1:5)", "what_changes": "the site, named by the metals about the O that was taken out", "about": "These values are gathered from the members' own records, and the series may have further members that aren't given here. A pair of members is compared in the methods that have both. The methods disagree on it if two put it in opposite orders, each by more than any stated margin, and it's otherwise too close to tell if one is within that margin. Signs are counted likewise. A percentage is null where the mean size is within the margin. Agreement between methods doesn't show that they're right.", "quantities": [{"quantity": "the level (+2/0) from the conduction edge, in eV", "methods_and_checks": ["Plane-wave PAW DFT, in periodic amorphous cells of about 72 metal atoms that a learned potential quenched and r²SCAN relaxed. r²SCAN found the structures, and the hybrids are single points there. DD-PBE0 has 1/ε∞ of exact exchange, and HISS is a double range-separated hybrid. \"HSE06, relaxed\" is no single point, but has each structure converged again in HSE06. At each charge DFT relaxed starting structures about the site, and for a full shell that stayed there a learned potential proposed more. The lowest form at the site was taken, which needn't be the lowest in the cell. Where hops were searched, it then settled, step by step, into any lower minimum that it reaches with its electrons kept, either over less than 0.2 eV or, if that minimum is no hop away, by a way no higher than its lowest hop. Values are for the settled form unless they say otherwise. A vacancy lies at that O site of the perfect film which is left over when all O are matched to those by the least movement, so it can move while trapped electrons stay on some of the same metals. An ionised one often settles at another site, and its main level then includes that move. Annealing, which wasn't done, would let an ionised one find lower sites and the glass close up further about it, and so raise its levels. A formation energy has the Fermi level at the conduction edge, counts O from ½O₂ and H from ½H₂ at rest, and has Kumagai and Oba's correction for a charge's images. A level (q/q′) is the Fermi level at which those charges tie. Levels are counted from the same method's conduction edge in the perfect cell, with its atoms at rest, so a negative one is in the gap and a positive one in the band. A site that has no such form, as one that traps nothing, has no value. From each method's conduction edge, 29 levels lay on average 0.57 eV higher in r²SCAN than in the RPA with G₀W₀'s edge, and 0.40 higher in HSE06 (19 and 14% of G₀W₀'s gap). DD-PBE0's and HISS's differed from the RPA's by 2 and 5% of it (root mean squares), though their gaps are 17% wider. In a larger sample r²SCAN's offset from the RPA was about 60% greater in Ga₂O₃ than in In-rich films, and HSE06's 35% (from seven and eight levels), so both probably understate a fall in levels with Ga. Shallow forms may ionise in a larger cell, and are commonest in films with little Ga. We found no measured thermodynamic level or formation energy of this defect in an amorphous film, so those and their trends with composition are unchecked. In crystalline ZnO, each method makes the vacancy deep, with no stable +1 charge, as is observed. Its filled level's depth there was 32% (1.0 eV) less than its absorption peak's energy in HSE06, which misses our bar of 0.8 eV, and 9 to 11% less in DD-PBE0 and HISS. With no bar set, 53 neutral vacancies' filled levels in amorphous InGaZnO₄ were compared with the mean optical depths of states in two sorts of transistor, which were put down to vacancies only by comparison with DFT. On average HSE06's were 17 and 31% too shallow, DD-PBE0's 36 and 13% too deep, and HISS's within 15%. HSE06's gap of amorphous InGaZnO₄ is 21% under measured ones, and DD-PBE0's and HISS's are 8 to 9% over."], "members": [{"member": "cell 1, site 129 (Zn4)", "r²SCAN": 0.29, "HSE06": 0.1, "DD-PBE0": -0.21, "HISS": -0.13, "HSE06, relaxed": 0.08}, {"member": "cell 1, site 131 (InZn3)", "note": "Its defect led to a lower form of the cell. Its trapped form is shallow in r²SCAN.", "r²SCAN": 0.85, "HSE06": 0.65, "DD-PBE0": 0.35, "HISS": 0.51, "HSE06, relaxed": 0.62}, {"member": "cell 1, site 141 (In3)", "r²SCAN": 0.18, "HSE06": -0.06, "DD-PBE0": -0.37, "HISS": -0.35, "HSE06, relaxed": -0.07}, {"member": "cell 1, site 148 (Zn4)", "note": "Its defect led to a lower form of the cell. Its trapped form is shallow in r²SCAN.", "r²SCAN": 0.81, "HSE06": 0.67, "DD-PBE0": 0.37, "HISS": 0.47, "HSE06, relaxed": 0.62}, {"member": "cell 2, site 101 (In3Zn2)", "r²SCAN": 0.47, "HSE06": 0.21, "DD-PBE0": -0.1, "HISS": -0.07, "HSE06, relaxed": 0.19}, {"member": "cell 2, site 143 (InZn3)", "r²SCAN": 1.26, "HSE06": 1.06, "DD-PBE0": 0.75, "HISS": 0.8, "HSE06, relaxed": 1.04}, {"member": "cell 2, site 79 (InZn4)", "note": "Its trapped form is shallow in r²SCAN.", "r²SCAN": 0.97, "HSE06": 0.79, "DD-PBE0": 0.49, "HISS": 0.56, "HSE06, relaxed": 0.77}, {"member": "cell 2, site 94 (Zn4)", "r²SCAN": 0.74, "HSE06": 0.55, "DD-PBE0": 0.24, "HISS": 0.3, "HSE06, relaxed": 0.54}, {"member": "cell 3, site 128 (In2Zn2)", "note": "Its trapped form is shallow in r²SCAN.", "r²SCAN": 0.21, "HSE06": -0.05, "DD-PBE0": -0.36, "HISS": -0.36, "HSE06, relaxed": -0.06}, {"member": "cell 3, site 145 (InZn3)", "r²SCAN": 0.97, "HSE06": 0.76, "DD-PBE0": 0.45, "HISS": 0.44, "HSE06, relaxed": 0.74}, {"member": "cell 3, site 78 (InZn3)", "HSE06": 0.26, "DD-PBE0": -0.06, "HISS": -0.04, "HSE06, relaxed": 0.24}, {"member": "cell 3, site 88 (InZn3)", "r²SCAN": 0.76, "HSE06": 0.52, "DD-PBE0": 0.21, "HISS": 0.12, "HSE06, relaxed": 0.51}, {"member": "cell 4, site 113 (Zn4)", "note": "Its trapped form is shallow in r²SCAN.", "r²SCAN": 0.55, "HSE06": 0.38, "DD-PBE0": 0.07, "HISS": 0.2}, {"member": "cell 4, site 115 (Zn4)", "r²SCAN": 1.12, "HSE06": 0.96, "DD-PBE0": 0.65, "HISS": 0.75, "HSE06, relaxed": 0.93}, {"member": "cell 4, site 76 (InZn3)", "r²SCAN": 0.31, "HSE06": 0.1, "DD-PBE0": -0.21, "HISS": -0.18, "HSE06, relaxed": 0.08}, {"member": "cell 4, site 79 (InZn3)", "note": "Its trapped form is shallow in r²SCAN.", "r²SCAN": 0.5, "HSE06": 0.31, "DD-PBE0": 0.01, "HISS": 0.07, "HSE06, relaxed": 0.27}, {"member": "cell 5, site 104 (In2Zn2)", "note": "Its trapped form is shallow in r²SCAN.", "r²SCAN": 0.43, "HSE06": 0.22, "DD-PBE0": -0.09, "HISS": -0.04, "HSE06, relaxed": 0.2}, {"member": "cell 5, site 147 (In2Zn2)", "r²SCAN": 0.43, "HSE06": 0.2, "DD-PBE0": -0.12, "HISS": -0.18, "HSE06, relaxed": 0.18}, {"member": "cell 5, site 81 (Zn4)", "note": "Its trapped form is shallow in r²SCAN.", "r²SCAN": 0.9, "HSE06": 0.69, "DD-PBE0": 0.38, "HISS": 0.5, "HSE06, relaxed": 0.67}, {"member": "cell 5, site 98 (Zn4)", "r²SCAN": 0.09, "HSE06": -0.16, "DD-PBE0": -0.48, "HISS": -0.48, "HSE06, relaxed": -0.18}, {"member": "cell 6, site 103 (InZn3)", "note": "Its trapped form is shallow in r²SCAN.", "r²SCAN": 0.95, "HSE06": 0.75, "DD-PBE0": 0.44, "HISS": 0.52, "HSE06, relaxed": 0.72}, {"member": "cell 6, site 120 (Zn4)", "note": "Its trapped form is shallow in r²SCAN.", "r²SCAN": 0.66, "HSE06": 0.48, "DD-PBE0": 0.17, "HISS": 0.16, "HSE06, relaxed": 0.45}, {"member": "cell 6, site 72 (In2Zn2)", "note": "Its defect led to a lower form of the cell.", "r²SCAN": 0.28, "HSE06": 0.03, "DD-PBE0": -0.28, "HISS": -0.21}, {"member": "cell 6, site 99 (InZn3)", "note": "Its defect led to a lower form of the cell.", "r²SCAN": 0.48, "HSE06": 0.28, "DD-PBE0": -0.04, "HISS": -0.11, "HSE06, relaxed": 0.26}]}, {"quantity": "the level (+2/0) from the conduction edge once each charge has made the most downhill of its lowest few hops, if any, in eV", "methods_and_checks": ["Plane-wave PAW DFT, in periodic amorphous cells of about 72 metal atoms that a learned potential quenched and r²SCAN relaxed. r²SCAN found the structures, and the hybrids are single points there. DD-PBE0 has 1/ε∞ of exact exchange, and HISS is a double range-separated hybrid. \"HSE06, relaxed\" is no single point, but has each structure converged again in HSE06. At each charge DFT relaxed starting structures about the site, and for a full shell that stayed there a learned potential proposed more. The lowest form at the site was taken, which needn't be the lowest in the cell. Where hops were searched, it then settled, step by step, into any lower minimum that it reaches with its electrons kept, either over less than 0.2 eV or, if that minimum is no hop away, by a way no higher than its lowest hop. Values are for the settled form unless they say otherwise. A vacancy lies at that O site of the perfect film which is left over when all O are matched to those by the least movement, so it can move while trapped electrons stay on some of the same metals. An ionised one often settles at another site, and its main level then includes that move. Annealing, which wasn't done, would let an ionised one find lower sites and the glass close up further about it, and so raise its levels. A formation energy has the Fermi level at the conduction edge, counts O from ½O₂ and H from ½H₂ at rest, and has Kumagai and Oba's correction for a charge's images. A level (q/q′) is the Fermi level at which those charges tie. Levels are counted from the same method's conduction edge in the perfect cell, with its atoms at rest, so a negative one is in the gap and a positive one in the band. A site that has no such form, as one that traps nothing, has no value. From each method's conduction edge, 29 levels lay on average 0.57 eV higher in r²SCAN than in the RPA with G₀W₀'s edge, and 0.40 higher in HSE06 (19 and 14% of G₀W₀'s gap). DD-PBE0's and HISS's differed from the RPA's by 2 and 5% of it (root mean squares), though their gaps are 17% wider. In a larger sample r²SCAN's offset from the RPA was about 60% greater in Ga₂O₃ than in In-rich films, and HSE06's 35% (from seven and eight levels), so both probably understate a fall in levels with Ga. Shallow forms may ionise in a larger cell, and are commonest in films with little Ga. We found no measured thermodynamic level or formation energy of this defect in an amorphous film, so those and their trends with composition are unchecked. In crystalline ZnO, each method makes the vacancy deep, with no stable +1 charge, as is observed. Its filled level's depth there was 32% (1.0 eV) less than its absorption peak's energy in HSE06, which misses our bar of 0.8 eV, and 9 to 11% less in DD-PBE0 and HISS. With no bar set, 53 neutral vacancies' filled levels in amorphous InGaZnO₄ were compared with the mean optical depths of states in two sorts of transistor, which were put down to vacancies only by comparison with DFT. On average HSE06's were 17 and 31% too shallow, DD-PBE0's 36 and 13% too deep, and HISS's within 15%. HSE06's gap of amorphous InGaZnO₄ is 21% under measured ones, and DD-PBE0's and HISS's are 8 to 9% over."], "members": [{"member": "cell 1, site 129 (Zn4)", "r²SCAN": 0.43, "HSE06": 0.24, "DD-PBE0": -0.07, "HISS": -0.04, "HSE06, relaxed": 0.22}, {"member": "cell 1, site 131 (InZn3)", "note": "Its defect led to a lower form of the cell. Its trapped form is shallow in r²SCAN.", "r²SCAN": 1.01, "HSE06": 0.78, "DD-PBE0": 0.47, "HISS": 0.49, "HSE06, relaxed": 0.75}, {"member": "cell 1, site 141 (In3)", "r²SCAN": 0.43, "DD-PBE0": -0.17, "HSE06, relaxed": 0.12}, {"member": "cell 1, site 148 (Zn4)", "note": "Its defect led to a lower form of the cell. Its trapped form is shallow in r²SCAN.", "r²SCAN": 0.81, "HSE06": 0.67, "DD-PBE0": 0.37, "HISS": 0.47, "HSE06, relaxed": 0.62}, {"member": "cell 2, site 101 (In3Zn2)", "r²SCAN": 0.9, "HSE06": 0.6, "DD-PBE0": 0.29, "HISS": 0.24, "HSE06, relaxed": 0.58}, {"member": "cell 2, site 143 (InZn3)", "r²SCAN": 1.11, "HSE06": 0.89, "DD-PBE0": 0.59, "HISS": 0.68, "HSE06, relaxed": 0.88}, {"member": "cell 2, site 79 (InZn4)", "note": "Its trapped form is shallow in r²SCAN.", "r²SCAN": 0.97, "HSE06": 0.79, "DD-PBE0": 0.49, "HISS": 0.56, "HSE06, relaxed": 0.77}, {"member": "cell 2, site 94 (Zn4)", "r²SCAN": 0.89, "HSE06": 0.68, "DD-PBE0": 0.36, "HISS": 0.37, "HSE06, relaxed": 0.66}, {"member": "cell 3, site 128 (In2Zn2)", "note": "Its trapped form is shallow in r²SCAN.", "HSE06": 0.23, "DD-PBE0": -0.09, "HISS": -0.08, "HSE06, relaxed": 0.21}, {"member": "cell 3, site 145 (InZn3)", "r²SCAN": 0.97, "HSE06": 0.76, "DD-PBE0": 0.45, "HISS": 0.44, "HSE06, relaxed": 0.74}, {"member": "cell 3, site 78 (InZn3)", "HSE06": 0.26, "DD-PBE0": -0.06, "HISS": -0.04, "HSE06, relaxed": 0.24}, {"member": "cell 3, site 88 (InZn3)", "r²SCAN": 0.76, "HSE06": 0.52, "DD-PBE0": 0.21, "HISS": 0.12, "HSE06, relaxed": 0.51}, {"member": "cell 4, site 113 (Zn4)", "note": "Its trapped form is shallow in r²SCAN.", "r²SCAN": 0.66, "HSE06": 0.48, "DD-PBE0": 0.17, "HISS": 0.27, "HSE06, relaxed": 0.44}, {"member": "cell 4, site 115 (Zn4)", "r²SCAN": 1.12, "HSE06": 0.96, "DD-PBE0": 0.65, "HISS": 0.75, "HSE06, relaxed": 0.93}, {"member": "cell 4, site 76 (InZn3)", "r²SCAN": 0.37, "HSE06": 0.15, "DD-PBE0": -0.16, "HSE06, relaxed": 0.12}, {"member": "cell 4, site 79 (InZn3)", "note": "Its trapped form is shallow in r²SCAN.", "r²SCAN": 1.06, "HSE06": 0.89, "DD-PBE0": 0.6, "HISS": 0.65, "HSE06, relaxed": 0.85}, {"member": "cell 5, site 104 (In2Zn2)", "note": "Its trapped form is shallow in r²SCAN.", "r²SCAN": 0.65, "DD-PBE0": 0.15, "HISS": 0.23}, {"member": "cell 5, site 147 (In2Zn2)", "r²SCAN": 0.43, "HSE06": 0.2, "DD-PBE0": -0.12, "HISS": -0.18, "HSE06, relaxed": 0.18}, {"member": "cell 5, site 81 (Zn4)", "note": "Its trapped form is shallow in r²SCAN.", "r²SCAN": 0.9, "HSE06": 0.69, "DD-PBE0": 0.38, "HISS": 0.5, "HSE06, relaxed": 0.67}, {"member": "cell 5, site 98 (Zn4)", "r²SCAN": 0.06, "HSE06": -0.2, "DD-PBE0": -0.52, "HISS": -0.52, "HSE06, relaxed": -0.22}, {"member": "cell 6, site 103 (InZn3)", "note": "Its trapped form is shallow in r²SCAN.", "r²SCAN": 0.95, "HSE06": 0.75, "DD-PBE0": 0.44, "HISS": 0.52, "HSE06, relaxed": 0.72}, {"member": "cell 6, site 120 (Zn4)", "note": "Its trapped form is shallow in r²SCAN.", "r²SCAN": 0.66, "HSE06": 0.48, "DD-PBE0": 0.17, "HISS": 0.16, "HSE06, relaxed": 0.45}, {"member": "cell 6, site 72 (In2Zn2)", "note": "Its defect led to a lower form of the cell.", "r²SCAN": 0.24, "HSE06": 0.0, "DD-PBE0": -0.32, "HISS": -0.42}, {"member": "cell 6, site 99 (InZn3)", "note": "Its defect led to a lower form of the cell.", "r²SCAN": 0.48, "HSE06": 0.28, "DD-PBE0": -0.04, "HISS": -0.11, "HSE06, relaxed": 0.26}]}, {"quantity": "the level (+2/0) from the conduction edge with both charges at the chosen site, before any settling elsewhere, in eV", "methods_and_checks": ["Plane-wave PAW DFT, in periodic amorphous cells of about 72 metal atoms that a learned potential quenched and r²SCAN relaxed. r²SCAN found the structures, and the hybrids are single points there. DD-PBE0 has 1/ε∞ of exact exchange, and HISS is a double range-separated hybrid. \"HSE06, relaxed\" is no single point, but has each structure converged again in HSE06. At each charge DFT relaxed starting structures about the site, and for a full shell that stayed there a learned potential proposed more. The lowest form at the site was taken, which needn't be the lowest in the cell. Where hops were searched, it then settled, step by step, into any lower minimum that it reaches with its electrons kept, either over less than 0.2 eV or, if that minimum is no hop away, by a way no higher than its lowest hop. Values are for the settled form unless they say otherwise. A vacancy lies at that O site of the perfect film which is left over when all O are matched to those by the least movement, so it can move while trapped electrons stay on some of the same metals. An ionised one often settles at another site, and its main level then includes that move. Annealing, which wasn't done, would let an ionised one find lower sites and the glass close up further about it, and so raise its levels. A formation energy has the Fermi level at the conduction edge, counts O from ½O₂ and H from ½H₂ at rest, and has Kumagai and Oba's correction for a charge's images. A level (q/q′) is the Fermi level at which those charges tie. Levels are counted from the same method's conduction edge in the perfect cell, with its atoms at rest, so a negative one is in the gap and a positive one in the band. A site that has no such form, as one that traps nothing, has no value. From each method's conduction edge, 29 levels lay on average 0.57 eV higher in r²SCAN than in the RPA with G₀W₀'s edge, and 0.40 higher in HSE06 (19 and 14% of G₀W₀'s gap). DD-PBE0's and HISS's differed from the RPA's by 2 and 5% of it (root mean squares), though their gaps are 17% wider. In a larger sample r²SCAN's offset from the RPA was about 60% greater in Ga₂O₃ than in In-rich films, and HSE06's 35% (from seven and eight levels), so both probably understate a fall in levels with Ga. Shallow forms may ionise in a larger cell, and are commonest in films with little Ga. We found no measured thermodynamic level or formation energy of this defect in an amorphous film, so those and their trends with composition are unchecked. In crystalline ZnO, each method makes the vacancy deep, with no stable +1 charge, as is observed. Its filled level's depth there was 32% (1.0 eV) less than its absorption peak's energy in HSE06, which misses our bar of 0.8 eV, and 9 to 11% less in DD-PBE0 and HISS. With no bar set, 53 neutral vacancies' filled levels in amorphous InGaZnO₄ were compared with the mean optical depths of states in two sorts of transistor, which were put down to vacancies only by comparison with DFT. On average HSE06's were 17 and 31% too shallow, DD-PBE0's 36 and 13% too deep, and HISS's within 15%. HSE06's gap of amorphous InGaZnO₄ is 21% under measured ones, and DD-PBE0's and HISS's are 8 to 9% over."], "members": [{"member": "cell 1, site 129 (Zn4)", "r²SCAN": 0.29, "HSE06": 0.1, "DD-PBE0": -0.21, "HISS": -0.13, "HSE06, relaxed": 0.08}, {"member": "cell 1, site 131 (InZn3)", "note": "Its defect led to a lower form of the cell. Its trapped form is shallow in r²SCAN.", "r²SCAN": 0.22, "HSE06": 0.01, "DD-PBE0": -0.3, "HISS": -0.24}, {"member": "cell 1, site 141 (In3)", "r²SCAN": 0.18, "HSE06": -0.06, "DD-PBE0": -0.37, "HISS": -0.35, "HSE06, relaxed": -0.07}, {"member": "cell 1, site 148 (Zn4)", "note": "Its defect led to a lower form of the cell. Its trapped form is shallow in r²SCAN.", "r²SCAN": 0.81, "HSE06": 0.67, "DD-PBE0": 0.37, "HISS": 0.47, "HSE06, relaxed": 0.62}, {"member": "cell 2, site 101 (In3Zn2)", "r²SCAN": 0.47, "HSE06": 0.21, "DD-PBE0": -0.1, "HISS": -0.07, "HSE06, relaxed": 0.19}, {"member": "cell 2, site 143 (InZn3)", "HSE06": -0.1, "DD-PBE0": -0.41, "HISS": -0.36, "HSE06, relaxed": -0.11}, {"member": "cell 2, site 94 (Zn4)", "r²SCAN": 0.62, "HSE06": 0.44, "DD-PBE0": 0.13, "HISS": 0.2, "HSE06, relaxed": 0.42}, {"member": "cell 3, site 128 (In2Zn2)", "note": "Its trapped form is shallow in r²SCAN.", "r²SCAN": 0.21, "HSE06": -0.05, "DD-PBE0": -0.36, "HISS": -0.36, "HSE06, relaxed": -0.06}, {"member": "cell 3, site 145 (InZn3)", "r²SCAN": 0.29, "HSE06": 0.09, "DD-PBE0": -0.22, "HISS": -0.16, "HSE06, relaxed": 0.08}, {"member": "cell 3, site 78 (InZn3)", "r²SCAN": -0.36, "HSE06": -0.62, "DD-PBE0": -0.93, "HISS": -0.95, "HSE06, relaxed": -0.63}, {"member": "cell 3, site 88 (InZn3)", "r²SCAN": 0.29, "HSE06": 0.01, "DD-PBE0": -0.31, "HISS": -0.47, "HSE06, relaxed": -0.01}, {"member": "cell 4, site 113 (Zn4)", "note": "Its trapped form is shallow in r²SCAN.", "r²SCAN": 0.55, "HSE06": 0.38, "DD-PBE0": 0.07, "HISS": 0.2}, {"member": "cell 4, site 115 (Zn4)", "r²SCAN": 0.54, "HSE06": 0.35, "DD-PBE0": 0.04, "HISS": 0.11, "HSE06, relaxed": 0.32}, {"member": "cell 4, site 76 (InZn3)", "r²SCAN": 0.31, "HSE06": 0.1, "DD-PBE0": -0.21, "HISS": -0.18, "HSE06, relaxed": 0.08}, {"member": "cell 4, site 79 (InZn3)", "note": "Its trapped form is shallow in r²SCAN.", "r²SCAN": 0.5, "HSE06": 0.31, "DD-PBE0": 0.01, "HISS": 0.07, "HSE06, relaxed": 0.27}, {"member": "cell 5, site 104 (In2Zn2)", "note": "Its trapped form is shallow in r²SCAN.", "r²SCAN": 0.43, "HSE06": 0.22, "DD-PBE0": -0.09, "HISS": -0.04, "HSE06, relaxed": 0.2}, {"member": "cell 5, site 147 (In2Zn2)", "r²SCAN": 0.43, "HSE06": 0.2, "DD-PBE0": -0.12, "HISS": -0.18, "HSE06, relaxed": 0.18}, {"member": "cell 5, site 81 (Zn4)", "note": "Its trapped form is shallow in r²SCAN.", "r²SCAN": 0.89, "HSE06": 0.68, "DD-PBE0": 0.38, "HISS": 0.52, "HSE06, relaxed": 0.66}, {"member": "cell 5, site 98 (Zn4)", "r²SCAN": 0.09, "HSE06": -0.16, "DD-PBE0": -0.48, "HISS": -0.48, "HSE06, relaxed": -0.18}, {"member": "cell 6, site 103 (InZn3)", "note": "Its trapped form is shallow in r²SCAN.", "r²SCAN": 0.65, "HSE06": 0.5, "DD-PBE0": 0.19, "HISS": 0.28, "HSE06, relaxed": 0.48}, {"member": "cell 6, site 120 (Zn4)", "note": "Its trapped form is shallow in r²SCAN.", "HSE06": 0.3, "DD-PBE0": -0.02, "HISS": 0.02, "HSE06, relaxed": 0.29}, {"member": "cell 6, site 72 (In2Zn2)", "note": "Its defect led to a lower form of the cell.", "r²SCAN": 0.28, "HSE06": 0.03, "DD-PBE0": -0.28, "HISS": -0.21}, {"member": "cell 6, site 99 (InZn3)", "note": "Its defect led to a lower form of the cell.", "r²SCAN": 0.48, "HSE06": 0.28, "DD-PBE0": -0.04, "HISS": -0.11, "HSE06, relaxed": 0.26}]}, {"quantity": "the formation energy at charge +2, in eV", "methods_and_checks": ["Plane-wave PAW DFT, in periodic amorphous cells of about 72 metal atoms that a learned potential quenched and r²SCAN relaxed. r²SCAN found the structures, and the hybrids are single points there. DD-PBE0 has 1/ε∞ of exact exchange, and HISS is a double range-separated hybrid. \"HSE06, relaxed\" is no single point, but has each structure converged again in HSE06. At each charge DFT relaxed starting structures about the site, and for a full shell that stayed there a learned potential proposed more. The lowest form at the site was taken, which needn't be the lowest in the cell. Where hops were searched, it then settled, step by step, into any lower minimum that it reaches with its electrons kept, either over less than 0.2 eV or, if that minimum is no hop away, by a way no higher than its lowest hop. Values are for the settled form unless they say otherwise. A vacancy lies at that O site of the perfect film which is left over when all O are matched to those by the least movement, so it can move while trapped electrons stay on some of the same metals. An ionised one often settles at another site, and its main level then includes that move. Annealing, which wasn't done, would let an ionised one find lower sites and the glass close up further about it, and so raise its levels. A formation energy has the Fermi level at the conduction edge, counts O from ½O₂ and H from ½H₂ at rest, and has Kumagai and Oba's correction for a charge's images. A level (q/q′) is the Fermi level at which those charges tie. Levels are counted from the same method's conduction edge in the perfect cell, with its atoms at rest, so a negative one is in the gap and a positive one in the band. A site that has no such form, as one that traps nothing, has no value. From each method's conduction edge, 29 levels lay on average 0.57 eV higher in r²SCAN than in the RPA with G₀W₀'s edge, and 0.40 higher in HSE06 (19 and 14% of G₀W₀'s gap). DD-PBE0's and HISS's differed from the RPA's by 2 and 5% of it (root mean squares), though their gaps are 17% wider. In a larger sample r²SCAN's offset from the RPA was about 60% greater in Ga₂O₃ than in In-rich films, and HSE06's 35% (from seven and eight levels), so both probably understate a fall in levels with Ga. Shallow forms may ionise in a larger cell, and are commonest in films with little Ga. We found no measured thermodynamic level or formation energy of this defect in an amorphous film, so those and their trends with composition are unchecked. In crystalline ZnO, each method makes the vacancy deep, with no stable +1 charge, as is observed. Its filled level's depth there was 32% (1.0 eV) less than its absorption peak's energy in HSE06, which misses our bar of 0.8 eV, and 9 to 11% less in DD-PBE0 and HISS. With no bar set, 53 neutral vacancies' filled levels in amorphous InGaZnO₄ were compared with the mean optical depths of states in two sorts of transistor, which were put down to vacancies only by comparison with DFT. On average HSE06's were 17 and 31% too shallow, DD-PBE0's 36 and 13% too deep, and HISS's within 15%. HSE06's gap of amorphous InGaZnO₄ is 21% under measured ones, and DD-PBE0's and HISS's are 8 to 9% over."], "members": [{"member": "cell 1, site 129 (Zn4)", "r²SCAN": 3.21, "HSE06": 3.46, "DD-PBE0": 4.1, "HISS": 4.33, "HSE06, relaxed": 3.49}, {"member": "cell 1, site 131 (InZn3)", "note": "Its own metals are Zn4. Its defect led to a lower form of the cell.", "r²SCAN": 2.01, "HSE06": 2.26, "DD-PBE0": 2.9, "HISS": 3.17, "HSE06, relaxed": 2.3}, {"member": "cell 1, site 141 (In3)", "r²SCAN": 3.09, "HSE06": 3.35, "DD-PBE0": 3.99, "HISS": 4.33, "HSE06, relaxed": 3.38}, {"member": "cell 1, site 148 (Zn4)", "note": "Its defect led to a lower form of the cell.", "r²SCAN": 2.06, "HSE06": 2.25, "DD-PBE0": 2.9, "HISS": 3.26, "HSE06, relaxed": 2.29}, {"member": "cell 2, site 101 (In3Zn2)", "r²SCAN": 2.97, "HSE06": 3.16, "DD-PBE0": 3.8, "HISS": 4.05, "HSE06, relaxed": 3.18}, {"member": "cell 2, site 143 (InZn3)", "note": "Its own metals are Zn4.", "r²SCAN": 1.25, "HSE06": 1.43, "DD-PBE0": 2.07, "HISS": 2.38, "HSE06, relaxed": 1.46}, {"member": "cell 2, site 79 (InZn4)", "note": "Its own metals are Zn4.", "r²SCAN": 1.86, "HSE06": 1.96, "DD-PBE0": 2.61, "HISS": 2.86, "HSE06, relaxed": 2.0}, {"member": "cell 2, site 94 (Zn4)", "note": "Its own metals are In2Zn2.", "r²SCAN": 2.25, "HSE06": 2.43, "DD-PBE0": 3.08, "HISS": 3.41, "HSE06, relaxed": 2.46}, {"member": "cell 3, site 128 (In2Zn2)", "r²SCAN": 3.5, "HSE06": 3.72, "DD-PBE0": 4.37, "HISS": 4.73, "HSE06, relaxed": 3.74}, {"member": "cell 3, site 145 (InZn3)", "r²SCAN": 1.96, "HSE06": 2.21, "DD-PBE0": 2.85, "HISS": 3.29, "HSE06, relaxed": 2.24}, {"member": "cell 3, site 78 (InZn3)", "note": "Its own metals are In3Zn.", "r²SCAN": 3.13, "HSE06": 3.31, "DD-PBE0": 3.95, "HISS": 4.23, "HSE06, relaxed": 3.33}, {"member": "cell 3, site 88 (InZn3)", "note": "Its own metals are Zn4.", "r²SCAN": 1.94, "HSE06": 2.15, "DD-PBE0": 2.79, "HISS": 3.14, "HSE06, relaxed": 2.18}, {"member": "cell 4, site 113 (Zn4)", "r²SCAN": 2.26, "HSE06": 2.43, "DD-PBE0": 3.07, "HISS": 3.25, "HSE06, relaxed": 2.5}, {"member": "cell 4, site 115 (Zn4)", "r²SCAN": 1.54, "HSE06": 1.73, "DD-PBE0": 2.37, "HISS": 2.62, "HSE06, relaxed": 1.77}, {"member": "cell 4, site 76 (InZn3)", "r²SCAN": 3.08, "HSE06": 3.28, "DD-PBE0": 3.92, "HISS": 4.2, "HSE06, relaxed": 3.32}, {"member": "cell 4, site 79 (InZn3)", "r²SCAN": 2.69, "HSE06": 2.95, "DD-PBE0": 3.59, "HISS": 3.9, "HSE06, relaxed": 2.99}, {"member": "cell 5, site 104 (In2Zn2)", "r²SCAN": 2.88, "HSE06": 3.08, "DD-PBE0": 3.73, "HISS": 4.09, "HSE06, relaxed": 3.11}, {"member": "cell 5, site 147 (In2Zn2)", "r²SCAN": 2.53, "HSE06": 2.69, "DD-PBE0": 3.34, "HISS": 3.73, "HSE06, relaxed": 2.72}, {"member": "cell 5, site 81 (Zn4)", "r²SCAN": 2.3, "HSE06": 2.52, "DD-PBE0": 3.17, "HISS": 3.45, "HSE06, relaxed": 2.55}, {"member": "cell 5, site 98 (Zn4)", "r²SCAN": 3.54, "HSE06": 3.88, "DD-PBE0": 4.53, "HISS": 5.0, "HSE06, relaxed": 3.92}, {"member": "cell 6, site 103 (InZn3)", "note": "Its own metals are InZn2.", "r²SCAN": 2.02, "HSE06": 2.21, "DD-PBE0": 2.85, "HISS": 3.22, "HSE06, relaxed": 2.25}, {"member": "cell 6, site 120 (Zn4)", "r²SCAN": 2.21, "HSE06": 2.42, "DD-PBE0": 3.06, "HISS": 3.5, "HSE06, relaxed": 2.45}, {"member": "cell 6, site 72 (In2Zn2)", "note": "Its defect led to a lower form of the cell.", "r²SCAN": 2.87, "HSE06": 3.08, "DD-PBE0": 3.73, "HISS": 4.05}, {"member": "cell 6, site 99 (InZn3)", "note": "Its defect led to a lower form of the cell.", "r²SCAN": 2.5, "HSE06": 2.77, "DD-PBE0": 3.42, "HISS": 4.02, "HSE06, relaxed": 2.8}], "agreement": {"margin": 0.05, "all methods": {"on_each_member's_sign": {"agree": 24, "disagree": 0}, "on_each_pair's_order": {"agree": 247, "disagree": 3, "too_close_to_tell": 26}}, "HSE06 against r²SCAN": {"on_each_member's_sign": {"agree": 24, "disagree": 0}, "on_each_pair's_order": {"agree": 258, "disagree": 0, "too_close_to_tell": 18}, "mean_difference": 0.212, "mean_absolute_difference_as_percent_of_the_mean_size": 8.5, "mean_absolute_difference_in_changes_between_members_as_percent_of_their_mean_size": 7.2}, "DD-PBE0 against r²SCAN": {"on_each_member's_sign": {"agree": 24, "disagree": 0}, "on_each_pair's_order": {"agree": 258, "disagree": 0, "too_close_to_tell": 18}, "mean_difference": 0.856, "mean_absolute_difference_as_percent_of_the_mean_size": 34.4, "mean_absolute_difference_in_changes_between_members_as_percent_of_their_mean_size": 7.2}, "HISS against r²SCAN": {"on_each_member's_sign": {"agree": 24, "disagree": 0}, "on_each_pair's_order": {"agree": 247, "disagree": 2, "too_close_to_tell": 27}, "mean_difference": 1.19, "mean_absolute_difference_as_percent_of_the_mean_size": 47.9, "mean_absolute_difference_in_changes_between_members_as_percent_of_their_mean_size": 18.4}, "HSE06, relaxed against r²SCAN": {"on_each_member's_sign": {"agree": 23, "disagree": 0}, "on_each_pair's_order": {"agree": 236, "disagree": 0, "too_close_to_tell": 17}, "mean_difference": 0.246, "mean_absolute_difference_as_percent_of_the_mean_size": 10.0, "mean_absolute_difference_in_changes_between_members_as_percent_of_their_mean_size": 7.3}}}, {"quantity": "the formation energy at charge 0, in eV", "methods_and_checks": ["Plane-wave PAW DFT, in periodic amorphous cells of about 72 metal atoms that a learned potential quenched and r²SCAN relaxed. r²SCAN found the structures, and the hybrids are single points there. DD-PBE0 has 1/ε∞ of exact exchange, and HISS is a double range-separated hybrid. \"HSE06, relaxed\" is no single point, but has each structure converged again in HSE06. At each charge DFT relaxed starting structures about the site, and for a full shell that stayed there a learned potential proposed more. The lowest form at the site was taken, which needn't be the lowest in the cell. Where hops were searched, it then settled, step by step, into any lower minimum that it reaches with its electrons kept, either over less than 0.2 eV or, if that minimum is no hop away, by a way no higher than its lowest hop. Values are for the settled form unless they say otherwise. A vacancy lies at that O site of the perfect film which is left over when all O are matched to those by the least movement, so it can move while trapped electrons stay on some of the same metals. An ionised one often settles at another site, and its main level then includes that move. Annealing, which wasn't done, would let an ionised one find lower sites and the glass close up further about it, and so raise its levels. A formation energy has the Fermi level at the conduction edge, counts O from ½O₂ and H from ½H₂ at rest, and has Kumagai and Oba's correction for a charge's images. A level (q/q′) is the Fermi level at which those charges tie. Levels are counted from the same method's conduction edge in the perfect cell, with its atoms at rest, so a negative one is in the gap and a positive one in the band. A site that has no such form, as one that traps nothing, has no value. From each method's conduction edge, 29 levels lay on average 0.57 eV higher in r²SCAN than in the RPA with G₀W₀'s edge, and 0.40 higher in HSE06 (19 and 14% of G₀W₀'s gap). DD-PBE0's and HISS's differed from the RPA's by 2 and 5% of it (root mean squares), though their gaps are 17% wider. In a larger sample r²SCAN's offset from the RPA was about 60% greater in Ga₂O₃ than in In-rich films, and HSE06's 35% (from seven and eight levels), so both probably understate a fall in levels with Ga. Shallow forms may ionise in a larger cell, and are commonest in films with little Ga. We found no measured thermodynamic level or formation energy of this defect in an amorphous film, so those and their trends with composition are unchecked. In crystalline ZnO, each method makes the vacancy deep, with no stable +1 charge, as is observed. Its filled level's depth there was 32% (1.0 eV) less than its absorption peak's energy in HSE06, which misses our bar of 0.8 eV, and 9 to 11% less in DD-PBE0 and HISS. With no bar set, 53 neutral vacancies' filled levels in amorphous InGaZnO₄ were compared with the mean optical depths of states in two sorts of transistor, which were put down to vacancies only by comparison with DFT. On average HSE06's were 17 and 31% too shallow, DD-PBE0's 36 and 13% too deep, and HISS's within 15%. HSE06's gap of amorphous InGaZnO₄ is 21% under measured ones, and DD-PBE0's and HISS's are 8 to 9% over."], "members": [{"member": "cell 1, site 129 (Zn4)", "r²SCAN": 3.78, "HSE06": 3.66, "DD-PBE0": 3.67, "HISS": 4.07, "HSE06, relaxed": 3.65}, {"member": "cell 1, site 131 (InZn3)", "note": "Its defect led to a lower form of the cell. Its trapped form is shallow in r²SCAN.", "r²SCAN": 3.71, "HSE06": 3.56, "DD-PBE0": 3.6, "HISS": 4.18, "HSE06, relaxed": 3.55}, {"member": "cell 1, site 141 (In3)", "r²SCAN": 3.46, "HSE06": 3.24, "DD-PBE0": 3.26, "HISS": 3.63, "HSE06, relaxed": 3.24}, {"member": "cell 1, site 148 (Zn4)", "note": "Its defect led to a lower form of the cell. Its trapped form is shallow in r²SCAN.", "r²SCAN": 3.67, "HSE06": 3.58, "DD-PBE0": 3.63, "HISS": 4.21, "HSE06, relaxed": 3.54}, {"member": "cell 2, site 101 (In3Zn2)", "r²SCAN": 3.91, "HSE06": 3.57, "DD-PBE0": 3.6, "HISS": 3.91, "HSE06, relaxed": 3.57}, {"member": "cell 2, site 143 (InZn3)", "r²SCAN": 3.78, "HSE06": 3.55, "DD-PBE0": 3.57, "HISS": 3.97, "HSE06, relaxed": 3.54}, {"member": "cell 2, site 79 (InZn4)", "note": "Its trapped form is shallow in r²SCAN.", "r²SCAN": 3.81, "HSE06": 3.55, "DD-PBE0": 3.59, "HISS": 3.98, "HSE06, relaxed": 3.54}, {"member": "cell 2, site 94 (Zn4)", "r²SCAN": 3.73, "HSE06": 3.54, "DD-PBE0": 3.56, "HISS": 4.0, "HSE06, relaxed": 3.53}, {"member": "cell 3, site 128 (In2Zn2)", "note": "Its trapped form is shallow in r²SCAN.", "r²SCAN": 3.91, "HSE06": 3.62, "DD-PBE0": 3.65, "HISS": 4.01, "HSE06, relaxed": 3.61}, {"member": "cell 3, site 145 (InZn3)", "r²SCAN": 3.9, "HSE06": 3.72, "DD-PBE0": 3.75, "HISS": 4.16, "HSE06, relaxed": 3.71}, {"member": "cell 3, site 78 (InZn3)", "r²SCAN": 4.05, "HSE06": 3.82, "DD-PBE0": 3.84, "HISS": 4.15, "HSE06, relaxed": 3.81}, {"member": "cell 3, site 88 (InZn3)", "r²SCAN": 3.46, "HSE06": 3.2, "DD-PBE0": 3.21, "HISS": 3.39, "HSE06, relaxed": 3.19}, {"member": "cell 4, site 113 (Zn4)", "note": "Its trapped form is shallow in r²SCAN.", "r²SCAN": 3.36, "HSE06": 3.19, "DD-PBE0": 3.21, "HISS": 3.64, "HSE06, relaxed": 3.18}, {"member": "cell 4, site 115 (Zn4)", "r²SCAN": 3.77, "HSE06": 3.64, "DD-PBE0": 3.66, "HISS": 4.12, "HSE06, relaxed": 3.63}, {"member": "cell 4, site 76 (InZn3)", "r²SCAN": 3.71, "HSE06": 3.48, "DD-PBE0": 3.5, "HISS": 3.84, "HSE06, relaxed": 3.48}, {"member": "cell 4, site 79 (InZn3)", "note": "Its trapped form is shallow in r²SCAN.", "r²SCAN": 3.69, "HSE06": 3.56, "DD-PBE0": 3.61, "HISS": 4.05, "HSE06, relaxed": 3.53}, {"member": "cell 5, site 104 (In2Zn2)", "note": "Its trapped form is shallow in r²SCAN.", "r²SCAN": 3.75, "HSE06": 3.51, "DD-PBE0": 3.55, "HISS": 4.02, "HSE06, relaxed": 3.51}, {"member": "cell 5, site 147 (In2Zn2)", "r²SCAN": 3.4, "HSE06": 3.08, "DD-PBE0": 3.11, "HISS": 3.38, "HSE06, relaxed": 3.08}, {"member": "cell 5, site 81 (Zn4)", "note": "Its trapped form is shallow in r²SCAN.", "r²SCAN": 4.1, "HSE06": 3.89, "DD-PBE0": 3.93, "HISS": 4.46, "HSE06, relaxed": 3.89}, {"member": "cell 5, site 98 (Zn4)", "r²SCAN": 3.72, "HSE06": 3.56, "DD-PBE0": 3.57, "HISS": 4.04, "HSE06, relaxed": 3.55}, {"member": "cell 6, site 103 (InZn3)", "note": "Its trapped form is shallow in r²SCAN.", "r²SCAN": 3.91, "HSE06": 3.7, "DD-PBE0": 3.73, "HISS": 4.26, "HSE06, relaxed": 3.68}, {"member": "cell 6, site 120 (Zn4)", "note": "Its trapped form is shallow in r²SCAN.", "r²SCAN": 3.54, "HSE06": 3.37, "DD-PBE0": 3.39, "HISS": 3.81, "HSE06, relaxed": 3.36}, {"member": "cell 6, site 72 (In2Zn2)", "note": "Its defect led to a lower form of the cell.", "r²SCAN": 3.43, "HSE06": 3.15, "DD-PBE0": 3.17, "HISS": 3.63, "HSE06, relaxed": 3.14}, {"member": "cell 6, site 99 (InZn3)", "note": "Its defect led to a lower form of the cell.", "r²SCAN": 3.46, "HSE06": 3.32, "DD-PBE0": 3.34, "HISS": 3.8, "HSE06, relaxed": 3.32}], "agreement": {"margin": 0.05, "all methods": {"on_each_member's_sign": {"agree": 24, "disagree": 0}, "on_each_pair's_order": {"agree": 172, "disagree": 32, "too_close_to_tell": 72}}, "HSE06 against r²SCAN": {"on_each_member's_sign": {"agree": 24, "disagree": 0}, "on_each_pair's_order": {"agree": 200, "disagree": 3, "too_close_to_tell": 73}, "mean_difference": -0.206, "mean_absolute_difference_as_percent_of_the_mean_size": 5.6, "mean_absolute_difference_in_changes_between_members_as_percent_of_their_mean_size": 32.3}, "DD-PBE0 against r²SCAN": {"on_each_member's_sign": {"agree": 24, "disagree": 0}, "on_each_pair's_order": {"agree": 195, "disagree": 6, "too_close_to_tell": 75}, "mean_difference": -0.18, "mean_absolute_difference_as_percent_of_the_mean_size": 4.8, "mean_absolute_difference_in_changes_between_members_as_percent_of_their_mean_size": 32.9}, "HISS against r²SCAN": {"on_each_member's_sign": {"agree": 24, "disagree": 0}, "on_each_pair's_order": {"agree": 175, "disagree": 31, "too_close_to_tell": 70}, "mean_difference": 0.238, "mean_absolute_difference_as_percent_of_the_mean_size": 6.6, "mean_absolute_difference_in_changes_between_members_as_percent_of_their_mean_size": 71.7}, "HSE06, relaxed against r²SCAN": {"on_each_member's_sign": {"agree": 24, "disagree": 0}, "on_each_pair's_order": {"agree": 201, "disagree": 2, "too_close_to_tell": 73}, "mean_difference": -0.216, "mean_absolute_difference_as_percent_of_the_mean_size": 5.8, "mean_absolute_difference_in_changes_between_members_as_percent_of_their_mean_size": 30.1}}}, {"quantity": "the barrier of the lowest hop found at charge +2 (the vacancy moves), in eV", "methods_and_checks": ["Plane-wave PAW DFT, in periodic amorphous cells of about 72 metal atoms that a learned potential quenched and r²SCAN relaxed. r²SCAN found the structures, and the hybrids are single points there. DD-PBE0 has 1/ε∞ of exact exchange, and HISS is a double range-separated hybrid. \"HSE06, relaxed\" is no single point, but has each structure converged again in HSE06. At each charge DFT relaxed starting structures about the site, and for a full shell that stayed there a learned potential proposed more. The lowest form at the site was taken, which needn't be the lowest in the cell. Where hops were searched, it then settled, step by step, into any lower minimum that it reaches with its electrons kept, either over less than 0.2 eV or, if that minimum is no hop away, by a way no higher than its lowest hop. Values are for the settled form unless they say otherwise. A vacancy lies at that O site of the perfect film which is left over when all O are matched to those by the least movement, so it can move while trapped electrons stay on some of the same metals. An ionised one often settles at another site, and its main level then includes that move. Annealing, which wasn't done, would let an ionised one find lower sites and the glass close up further about it, and so raise its levels. A hop moves an O or H by over 1.5 Å to another site, or changes what an H is bonded to. It keeps any trapped electrons at every minimum and saddle on its way, and in r²SCAN has a barrier back of at least 0.15 eV. Its barrier is r²SCAN's highest saddle over the start, with no zero-point energy or correction for images. Where it has several, those within 0.1 eV of that one were tested too, and some lower ones, as where its prefactor is large. Its rate adds the waiting time over any of them that lengthens the wait by a quarter or more in some method. An untested one may still be the slowest. A rate is along that one way, and counts no time in any minimum but the start. A hop's end may fall further. A single hop may be undone, so these aren't the activation energies of diffusion. A hop is a site's lowest of its sort in r²SCAN, even where the defect would sooner ionise. A site has no value where none of that sort was converged, and may have none where its search suggests a lower one, so those that have one needn't be typical. Nor has it one in a method in which the hop is shallow, with a filled level at its start or a counted saddle over the conduction edge or within 0.3 eV of it. Against the RPA at the same structures, 36 barriers of defects with H were on average 12% lower in r²SCAN, and 7 to 8% in HSE06 and DD-PBE0, while HISS's scattered by 12%. For 24 of bare vacancies, the root mean square difference was 5% in HSE06 and DD-PBE0, 10% in r²SCAN and 14% in HISS. Converged again in cells eight times as large, in r²SCAN at the lower cutoff, 61 barriers moved by 0.10 eV (root mean square; 12% of their mean), and most where the defect rearranges the film widely. Nine more had saddles whose filled level lay over r²SCAN's conduction edge or within 0.3 eV of it, and at least four of those ionised. Even with their electrons kept at the defect, the nine fell by 25% on average (17% in HSE06 at those structures), and two by over 75%. We found no measured barrier or rate that is known to be this defect's, so these values are unchecked. Models of films' anneals and transistors' drift that were built on like calculations have missed their tests against measurements."], "members": [{"member": "cell 1, site 129 (Zn4)", "r²SCAN": 0.42, "HSE06": 0.44, "DD-PBE0": 0.44, "HISS": 0.52, "HSE06, relaxed": 0.43}, {"member": "cell 1, site 131 (InZn3)", "note": "Its own metals are Zn4. Its defect led to a lower form of the cell.", "r²SCAN": 0.35, "HSE06": 0.33, "DD-PBE0": 0.33, "HISS": 0.33, "HSE06, relaxed": 0.33}, {"member": "cell 1, site 141 (In3)", "r²SCAN": 0.28, "HSE06": 0.22, "DD-PBE0": 0.22, "HSE06, relaxed": 0.23}, {"member": "cell 1, site 148 (Zn4)", "note": "Its defect led to a lower form of the cell.", "r²SCAN": 0.45, "HSE06": 0.52, "DD-PBE0": 0.53, "HISS": 0.66, "HSE06, relaxed": 0.51}, {"member": "cell 2, site 101 (In3Zn2)", "r²SCAN": 0.37, "HSE06": 0.44, "DD-PBE0": 0.45, "HISS": 0.6, "HSE06, relaxed": 0.44}, {"member": "cell 2, site 143 (InZn3)", "note": "Its own metals are Zn4.", "r²SCAN": 0.61, "HSE06": 0.67, "DD-PBE0": 0.67, "HISS": 0.8, "HSE06, relaxed": 0.67}, {"member": "cell 2, site 79 (InZn4)", "note": "Its own metals are Zn4.", "r²SCAN": 0.85, "HSE06": 0.95, "DD-PBE0": 0.95, "HISS": 1.01, "HSE06, relaxed": 0.95}, {"member": "cell 2, site 94 (Zn4)", "note": "Its own metals are In2Zn2.", "HSE06": 0.33, "DD-PBE0": 0.33, "HISS": 0.28, "HSE06, relaxed": 0.33}, {"member": "cell 3, site 128 (In2Zn2)", "r²SCAN": 0.23, "HSE06": 0.24, "DD-PBE0": 0.24, "HISS": 0.3, "HSE06, relaxed": 0.24}, {"member": "cell 3, site 145 (InZn3)", "r²SCAN": 0.66, "HSE06": 0.7, "DD-PBE0": 0.7, "HISS": 0.79, "HSE06, relaxed": 0.7}, {"member": "cell 3, site 78 (InZn3)", "note": "Its own metals are In3Zn.", "r²SCAN": 0.32, "HSE06": 0.31, "DD-PBE0": 0.31, "HISS": 0.35, "HSE06, relaxed": 0.31}, {"member": "cell 3, site 88 (InZn3)", "note": "Its own metals are Zn4.", "r²SCAN": 0.82, "HSE06": 0.84, "DD-PBE0": 0.84, "HISS": 0.88, "HSE06, relaxed": 0.84}, {"member": "cell 4, site 113 (Zn4)", "r²SCAN": 0.29, "HSE06": 0.32, "DD-PBE0": 0.32, "HISS": 0.31, "HSE06, relaxed": 0.31}, {"member": "cell 4, site 115 (Zn4)", "r²SCAN": 1.19, "HSE06": 1.3, "DD-PBE0": 1.3, "HISS": 1.39, "HSE06, relaxed": 1.3}, {"member": "cell 4, site 76 (InZn3)", "r²SCAN": 0.57, "HSE06": 0.61, "DD-PBE0": 0.6, "HISS": 0.5, "HSE06, relaxed": 0.61}, {"member": "cell 4, site 79 (InZn3)", "r²SCAN": 0.44, "HSE06": 0.38, "DD-PBE0": 0.38, "HISS": 0.38, "HSE06, relaxed": 0.38}, {"member": "cell 5, site 104 (In2Zn2)", "r²SCAN": 0.38, "HSE06": 0.36, "DD-PBE0": 0.37, "HISS": 0.41, "HSE06, relaxed": 0.37}, {"member": "cell 5, site 147 (In2Zn2)", "r²SCAN": 0.91, "HSE06": 0.98, "DD-PBE0": 0.99, "HISS": 1.0, "HSE06, relaxed": 0.99}, {"member": "cell 5, site 81 (Zn4)", "r²SCAN": 0.33, "HSE06": 0.33, "DD-PBE0": 0.33}, {"member": "cell 5, site 98 (Zn4)", "r²SCAN": 0.57, "HSE06": 0.58, "DD-PBE0": 0.59, "HISS": 0.64, "HSE06, relaxed": 0.59}, {"member": "cell 6, site 103 (InZn3)", "note": "Its own metals are InZn2.", "r²SCAN": 0.25, "HSE06": 0.27, "DD-PBE0": 0.27, "HISS": 0.22}, {"member": "cell 6, site 120 (Zn4)", "r²SCAN": 0.6, "HSE06": 0.61, "DD-PBE0": 0.6, "HISS": 0.52, "HSE06, relaxed": 0.62}, {"member": "cell 6, site 72 (In2Zn2)", "note": "Its defect led to a lower form of the cell.", "r²SCAN": 0.21, "HSE06": 0.17, "DD-PBE0": 0.18}, {"member": "cell 6, site 99 (InZn3)", "note": "Its defect led to a lower form of the cell.", "r²SCAN": 0.73, "HSE06": 0.78, "DD-PBE0": 0.78, "HISS": 0.68, "HSE06, relaxed": 0.79}]}, {"quantity": "the barrier of the lowest hop found at charge 0 (the vacancy moves), in eV", "methods_and_checks": ["Plane-wave PAW DFT, in periodic amorphous cells of about 72 metal atoms that a learned potential quenched and r²SCAN relaxed. r²SCAN found the structures, and the hybrids are single points there. DD-PBE0 has 1/ε∞ of exact exchange, and HISS is a double range-separated hybrid. \"HSE06, relaxed\" is no single point, but has each structure converged again in HSE06. At each charge DFT relaxed starting structures about the site, and for a full shell that stayed there a learned potential proposed more. The lowest form at the site was taken, which needn't be the lowest in the cell. Where hops were searched, it then settled, step by step, into any lower minimum that it reaches with its electrons kept, either over less than 0.2 eV or, if that minimum is no hop away, by a way no higher than its lowest hop. Values are for the settled form unless they say otherwise. A vacancy lies at that O site of the perfect film which is left over when all O are matched to those by the least movement, so it can move while trapped electrons stay on some of the same metals. An ionised one often settles at another site, and its main level then includes that move. Annealing, which wasn't done, would let an ionised one find lower sites and the glass close up further about it, and so raise its levels. A hop moves an O or H by over 1.5 Å to another site, or changes what an H is bonded to. It keeps any trapped electrons at every minimum and saddle on its way, and in r²SCAN has a barrier back of at least 0.15 eV. Its barrier is r²SCAN's highest saddle over the start, with no zero-point energy or correction for images. Where it has several, those within 0.1 eV of that one were tested too, and some lower ones, as where its prefactor is large. Its rate adds the waiting time over any of them that lengthens the wait by a quarter or more in some method. An untested one may still be the slowest. A rate is along that one way, and counts no time in any minimum but the start. A hop's end may fall further. A single hop may be undone, so these aren't the activation energies of diffusion. A hop is a site's lowest of its sort in r²SCAN, even where the defect would sooner ionise. A site has no value where none of that sort was converged, and may have none where its search suggests a lower one, so those that have one needn't be typical. Nor has it one in a method in which the hop is shallow, with a filled level at its start or a counted saddle over the conduction edge or within 0.3 eV of it. Against the RPA at the same structures, 36 barriers of defects with H were on average 12% lower in r²SCAN, and 7 to 8% in HSE06 and DD-PBE0, while HISS's scattered by 12%. For 24 of bare vacancies, the root mean square difference was 5% in HSE06 and DD-PBE0, 10% in r²SCAN and 14% in HISS. Converged again in cells eight times as large, in r²SCAN at the lower cutoff, 61 barriers moved by 0.10 eV (root mean square; 12% of their mean), and most where the defect rearranges the film widely. Nine more had saddles whose filled level lay over r²SCAN's conduction edge or within 0.3 eV of it, and at least four of those ionised. Even with their electrons kept at the defect, the nine fell by 25% on average (17% in HSE06 at those structures), and two by over 75%. We found no measured barrier or rate that is known to be this defect's, so these values are unchecked. Models of films' anneals and transistors' drift that were built on like calculations have missed their tests against measurements."], "members": [{"member": "cell 1, site 131 (InZn3)", "note": "Its defect led to a lower form of the cell. In r²SCAN it would probably ionise first.", "HSE06": 1.5, "DD-PBE0": 1.51, "HISS": 1.55, "HSE06, relaxed": 1.5}, {"member": "cell 1, site 141 (In3)", "note": "In r²SCAN it would probably ionise first.", "r²SCAN": 1.17, "HSE06": 1.2, "DD-PBE0": 1.21, "HISS": 1.42, "HSE06, relaxed": 1.2}, {"member": "cell 2, site 143 (InZn3)", "note": "In r²SCAN it would probably ionise first.", "HSE06": 2.01, "DD-PBE0": 2.04, "HISS": 2.24, "HSE06, relaxed": 1.98}, {"member": "cell 3, site 128 (In2Zn2)", "note": "In r²SCAN it would probably ionise first.", "HSE06": 1.92, "DD-PBE0": 1.93, "HISS": 2.06, "HSE06, relaxed": 1.92}, {"member": "cell 3, site 78 (InZn3)"}, {"member": "cell 4, site 113 (Zn4)", "note": "In r²SCAN it would probably ionise first.", "HSE06": 0.9, "DD-PBE0": 0.91, "HISS": 0.91, "HSE06, relaxed": 0.88}, {"member": "cell 5, site 98 (Zn4)", "note": "In r²SCAN it would probably ionise first.", "DD-PBE0": 1.69}, {"member": "cell 6, site 72 (In2Zn2)", "note": "Its defect led to a lower form of the cell. In r²SCAN it would probably ionise first.", "DD-PBE0": 1.39, "HISS": 1.62}]}]}